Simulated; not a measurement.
{"material": "amorphous SiO₂/largely crystalline HfO₂ with an oxide layer of 50% Be and 50% In", "family": "dipole layers between amorphous silica and largely crystalline hafnia", "design": {"dopant": "Be", "codopant": "In", "share": 50}, "added_cations_1e14_per_cm2": {"Be": 3.63, "In": 3.63}, "method": "Learned potentials made this structure. NEP89 quenched the two films, and PET-MAD relaxed them, and then, with every mass set to 25 u, melted the middle of the stack at 5000 K, held it at 3200 K for 4.5 ps, cooled it to 1400 K in 9 ps and then to 100 K, and relaxed it. r²SCAN at 500 eV (PAW, Γ point, dipole correction) then relaxed it for up to 12 steps, towards 0.12 eV/Å. Atoms tagged 0 stayed where the potentials put them, and those tagged 2 moved as one body. The undoped stacks' and crystalline oxides' values were calculated beforehand in the DFT code, with the same PAW files. A threshold shift is the vacuum step of a blank, which is the same stack with a layer of HfO₂, less this stack's.", "check_against_measurements": "This method missed its check: for six elements, differences between mean shifts were 0.32 V off, where 0.25 was allowed and predicting no change gives 0.44. That supports a large change's direction, and not its size. The other quantities are unchecked. No measured shift was compared for Be. No measured shift was compared for In.", "limits": "There is no silicon channel, gate metal or fixed charge, and the layer was put at the interface by hand. The potentials have no explicit long-range electrostatics. PET-MAD's energies favour large dipoles more than r²SCAN's do, so it probably exaggerates differences between layers. The slab's free faces can set its gap. The melt's height is fixed by an assumed volume for each oxide, which the added thickness mostly repeats.", "note": "This is one small glass. Its step scatters from glass to glass by 0.6 to 1.2 V, depending on the layer, so only the mean of many is a prediction. A state's shares are as the DFT code divides it among the atoms, and another division would give other shares.", "zero_of_the_shifts": "The blank only adds HfO₂ to HfO₂, which should shift nothing, yet its vacuum step lies 0.26 ± 0.05 V from that of the stack with no layer, for an unknown cause. So the zero of these shifts is unsure by about that much, and those from the blank were mostly more negative than the measured ones. This layer's mean shift is negative from the blank and positive from the stack with no layer, so the calculation doesn't show which way it moves a threshold.", "threshold_shift_of_all_cells_V": {"mean": -0.078, "standard_error": 0.077, "cells": 125, "mean_from_the_stack_with_no_layer": 0.182}, "r2SCAN": {"vacuum_step_hafnia_less_silica_eV": -2.265, "slab_gap_eV": 2.322, "highest_filled_state_shares": {"O": 0.95, "Si": 0.03, "Hf": 0.0, "In": 0.0, "Be": 0.02}, "lowest_empty_state_shares": {"O": 0.52, "Si": 0.01, "Hf": 0.09, "In": 0.38, "Be": 0.01}, "threshold_shift_V": 1.21, "largest_force_left_eV_per_angstrom": 0.079, "dopants": {"Be": {"effective_coordination_number": 3.6, "oxygen_bond_angstrom": 1.618, "share_of_its_oxygens_on_Si": 0.23, "share_of_its_oxygens_on_Hf": 0.85}, "In": {"effective_coordination_number": 4.22, "oxygen_bond_angstrom": 2.104, "share_of_its_oxygens_on_Si": 0.06, "share_of_its_oxygens_on_Hf": 0.94}}, "Si_O_Si_bridges": 43, "oxygens_on_one_Si": 10, "O_O_bonds": 0}, "structure_from_the_learned_potentials": {"cell_angstrom": [10.5, 10.5, 28.0], "elements": "O Si O O O Si Si Si Si O O Si O O Si O O Si O O O Si O O O O O Si Si Si O O O O O Si O Si O Si O O O Si Si O O O Si Si O O Si O Si O O O O O O Si O O Si O O O O O O Si Hf O O Hf O Hf O Hf O O Hf O Hf O O O O O Hf Hf Hf O O Hf O O O Hf O Hf O Hf O O O O Hf Hf Hf Hf O Hf O O O Hf O O O O O Hf O Hf O O O O Hf O O O O Hf O O O O O Hf O O In O O O Be O O In Be O In In O Be O Be O O", "tags": "000101101000011110101101111000110100010111000001100111101000011001010111222211211122221111112221221122221111221112222112212122111112211121222211111111111111111111", "positions_angstrom": [[9.705, 2.914, 5.217], [5.353, 4.503, 6.628], [2.316, 9.972, 5.742], [7.501, 3.593, 10.736], [0.91, 6.389, 7.557], [1.632, 7.436, 11.648], [6.679, 9.79, 10.952], [0.956, 6.766, 5.958], [5.883, 8.806, 13.932], [6.154, 0.969, 7.823], [7.594, 1.298, 5.655], [10.492, 2.656, 8.367], [0.578, 3.699, 7.272], [7.584, 8.589, 10.234], [7.25, 2.225, 11.808], [1.735, 7.03, 10.1], [2.276, 10.27, 10.203], [9.18, 1.547, 5.994], [7.466, 0.748, 11.083], [6.654, 5.392, 6.248], [9.575, 4.625, 11.962], [2.491, 10.141, 11.839], [1.204, 1.643, 8.745], [0.988, 10.475, 12.472], [9.874, 7.283, 14.104], [5.763, 2.161, 12.383], [8.887, 6.105, 10.138], [7.882, 5.614, 7.254], [3.874, 9.891, 6.278], [2.011, 6.292, 8.743], [4.108, 8.476, 16.881], [6.361, 6.249, 9.935], [5.508, 2.968, 6.111], [4.979, 4.171, 10.558], [10.183, 0.298, 5.644], [0.75, 9.684, 6.207], [4.953, 0.424, 5.576], [7.702, 7.099, 9.561], [9.308, 1.839, 7.592], [3.549, 3.504, 9.998], [10.19, 10.342, 10.195], [2.701, 3.207, 11.337], [0.666, 5.363, 5.135], [6.073, 1.426, 6.258], [3.725, 6.947, 6.441], [9.153, 5.271, 6.409], [5.13, 4.514, 8.249], [2.555, 4.684, 9.196], [8.963, 4.482, 10.463], [10.303, 4.247, 5.95], [4.221, 5.457, 5.983], [9.945, 3.502, 9.636], [1.015, 0.083, 9.212], [8.961, 9.575, 12.676], [6.15, 4.672, 9.518], [3.804, 10.355, 7.842], [8.223, 2.514, 13.06], [2.442, 7.147, 5.505], [4.506, 8.368, 6.203], [0.769, 9.697, 7.84], [0.193, 8.203, 5.741], [8.911, 8.665, 14.04], [6.054, 9.218, 12.357], [7.91, 7.113, 7.904], [4.909, 0.551, 8.792], [2.758, 8.534, 12.048], [7.689, 4.542, 8.475], [4.154, 2.01, 9.325], [3.37, 6.848, 8.037], [5.416, 10.09, 9.974], [0.176, 8.144, 11.617], [10.267, 9.702, 11.697], [0.974, 6.547, 22.426], [0.966, 2.544, 20.858], [0.974, 5.07, 21.042], [4.472, 1.293, 22.439], [9.712, 1.919, 15.51], [0.006, 5.261, 13.474], [2.724, 5.396, 22.859], [0.887, 2.464, 18.771], [0.265, 6.859, 17.132], [9.455, 4.641, 15.141], [6.222, 3.956, 21.332], [6.224, 0.144, 22.865], [0.971, 1.29, 22.438], [7.97, 10.323, 21.044], [7.379, 8.309, 14.389], [2.529, 1.27, 18.198], [4.976, 5.987, 18.044], [9.671, 9.46, 15.229], [3.003, 10.264, 16.717], [4.428, 2.176, 18.727], [7.973, 6.546, 22.429], [4.469, 7.793, 20.851], [0.972, 10.325, 21.037], [4.648, 1.611, 13.881], [2.721, 2.586, 22.813], [7.968, 2.546, 20.853], [3.576, 0.508, 12.603], [1.044, 8.02, 18.722], [6.225, 7.836, 22.806], [7.972, 1.294, 22.437], [4.473, 10.321, 21.05], [2.722, 3.954, 21.337], [9.994, 4.004, 19.119], [4.841, 0.539, 17.315], [2.777, 9.05, 19.226], [2.518, 6.537, 18.64], [6.222, 9.208, 21.334], [9.721, 9.21, 21.323], [8.124, 2.918, 15.016], [0.63, 8.211, 15.622], [7.293, 0.401, 17.295], [4.473, 6.54, 22.434], [2.716, 7.839, 22.804], [9.715, 2.59, 22.815], [7.968, 7.796, 20.844], [2.986, 4.93, 17.503], [9.793, 1.325, 18.78], [9.723, 5.401, 22.856], [4.472, 5.07, 21.043], [3.877, 3.556, 13.802], [9.723, 7.841, 22.794], [4.306, 7.731, 18.706], [4.469, 2.542, 20.853], [2.721, 9.207, 21.329], [2.783, 3.676, 19.224], [2.448, 8.713, 15.109], [1.265, 3.746, 17.008], [6.134, 8.877, 18.97], [6.364, 4.664, 17.408], [9.724, 0.146, 22.854], [6.223, 5.394, 22.857], [9.703, 8.732, 19.188], [4.879, 7.53, 14.314], [7.889, 1.892, 18.674], [2.718, 0.144, 22.857], [6.469, 4.702, 15.374], [7.972, 5.073, 21.041], [0.975, 7.795, 20.84], [6.219, 2.587, 22.808], [9.72, 3.958, 21.338], [6.228, 3.568, 19.144], [1.165, 9.387, 17.229], [4.723, 5.312, 14.489], [1.624, 6.227, 12.705], [3.243, 6.066, 15.781], [7.981, 3.311, 17.188], [6.163, 0.599, 16.113], [5.436, 10.13, 14.798], [6.102, 1.053, 19.367], [1.134, 2.383, 15.221], [3.658, 7.707, 15.486], [6.296, 1.898, 15.214], [7.952, 7.834, 18.7], [9.71, 4.939, 17.243], [7.893, 6.048, 17.769], [6.099, 10.44, 18.263], [1.303, 3.719, 13.678], [2.613, 3.575, 12.772], [2.838, 1.199, 15.297], [4.475, 3.554, 17.185]]}, "structure_after_r2SCAN": {"cell_angstrom": [10.5, 10.5, 28.0], "elements": "O Si O O O Si Si Si Si O O Si O O Si O O Si O O O Si O O O O O Si Si Si O O O O O Si O Si O Si O O O Si Si O O O Si Si O O Si O Si O O O O O O Si O O Si O O O O O O Si Hf O O Hf O Hf O Hf O O Hf O Hf O O O O O Hf Hf Hf O O Hf O O O Hf O Hf O Hf O O O O Hf Hf Hf Hf O Hf O O O Hf O O O O O Hf O Hf O O O O Hf O O O O Hf O O O O O Hf O O In O O O Be O O In Be O In In O Be O Be O O", "tags": "000101101000011110101101111000110100010111000001100111101000011001010111222211211122221111112221221122221111221112222112212122111112211121222211111111111111111111", "positions_angstrom": [[9.705, 2.914, 5.217], [5.353, 4.503, 6.628], [2.316, 9.972, 5.742], [7.373, 3.615, 10.597], [0.91, 6.389, 7.557], [1.641, 7.445, 11.628], [6.695, 9.777, 10.83], [0.956, 6.766, 5.958], [5.905, 8.736, 13.772], [6.154, 0.969, 7.823], [7.594, 1.298, 5.655], [10.492, 2.656, 8.367], [0.578, 3.699, 7.272], [7.623, 8.601, 10.155], [7.228, 2.195, 11.614], [1.694, 6.98, 10.106], [2.278, 10.232, 10.132], [9.18, 1.547, 5.994], [7.452, 0.74, 10.881], [6.654, 5.392, 6.248], [9.404, 4.62, 11.834], [2.533, 10.113, 11.746], [1.204, 1.643, 8.745], [1.058, 10.494, 12.44], [9.793, 7.187, 13.909], [5.768, 2.169, 12.229], [8.932, 6.145, 10.054], [7.882, 5.614, 7.254], [3.874, 9.891, 6.278], [2.011, 6.292, 8.743], [4.221, 8.306, 16.564], [6.392, 6.234, 9.969], [5.508, 2.968, 6.111], [4.878, 4.238, 10.569], [10.183, 0.298, 5.644], [0.75, 9.684, 6.207], [4.953, 0.424, 5.576], [7.711, 7.105, 9.533], [9.308, 1.839, 7.592], [3.517, 3.498, 9.93], [10.194, 10.395, 10.188], [2.621, 3.112, 11.204], [0.666, 5.363, 5.135], [6.073, 1.426, 6.258], [3.725, 6.947, 6.441], [9.153, 5.271, 6.409], [5.13, 4.514, 8.249], [2.538, 4.676, 9.143], [8.868, 4.507, 10.286], [10.303, 4.247, 5.95], [4.221, 5.457, 5.983], [9.912, 3.476, 9.623], [1.007, 0.088, 9.187], [8.972, 9.616, 12.626], [6.108, 4.66, 9.558], [3.804, 10.355, 7.842], [8.29, 2.42, 12.787], [2.442, 7.147, 5.505], [4.506, 8.368, 6.203], [0.769, 9.697, 7.84], [0.193, 8.203, 5.741], [8.921, 8.617, 13.935], [6.125, 9.198, 12.238], [7.91, 7.113, 7.904], [4.909, 0.551, 8.792], [2.806, 8.514, 11.961], [7.689, 4.542, 8.475], [4.188, 2.021, 9.298], [3.37, 6.848, 8.037], [5.38, 10.028, 9.926], [0.214, 8.205, 11.601], [10.296, 9.758, 11.68], [1.082, 6.382, 22.072], [1.073, 2.38, 20.504], [1.081, 4.905, 20.688], [4.579, 1.128, 22.084], [9.746, 1.747, 15.204], [-0.052, 5.186, 13.281], [2.831, 5.231, 22.504], [1.002, 2.29, 18.423], [0.393, 6.677, 16.788], [9.446, 4.508, 14.905], [6.329, 3.791, 20.978], [6.331, -0.02, 22.51], [1.078, 1.125, 22.084], [8.077, 10.158, 20.69], [7.39, 8.312, 14.32], [2.617, 1.1, 17.892], [5.054, 5.812, 17.715], [9.78, 9.325, 15.107], [3.118, 10.092, 16.396], [4.534, 2.029, 18.396], [8.08, 6.381, 22.074], [4.576, 7.629, 20.496], [1.079, 10.16, 20.682], [4.672, 1.563, 13.725], [2.828, 2.422, 22.458], [8.075, 2.381, 20.498], [3.669, 0.474, 12.418], [1.158, 7.845, 18.376], [6.332, 7.671, 22.452], [8.079, 1.13, 22.082], [4.58, 10.156, 20.695], [2.829, 3.789, 20.982], [10.073, 3.831, 18.798], [4.933, 0.39, 17.054], [2.885, 8.883, 18.882], [2.626, 6.363, 18.314], [6.329, 9.043, 20.98], [9.828, 9.046, 20.968], [8.176, 2.765, 14.739], [0.752, 8.042, 15.293], [7.384, 0.213, 16.998], [4.58, 6.376, 22.079], [2.823, 7.674, 22.449], [9.822, 2.425, 22.46], [8.075, 7.631, 20.489], [3.074, 4.765, 17.147], [9.901, 1.166, 18.437], [9.83, 5.236, 22.502], [4.579, 4.905, 20.689], [3.825, 3.464, 13.636], [9.83, 7.676, 22.439], [4.407, 7.555, 18.371], [4.576, 2.377, 20.499], [2.828, 9.042, 20.974], [2.888, 3.519, 18.878], [2.561, 8.604, 14.795], [1.342, 3.581, 16.686], [6.222, 8.737, 18.651], [6.446, 4.524, 17.069], [9.831, -0.019, 22.5], [6.33, 5.23, 22.502], [9.818, 8.572, 18.839], [4.945, 7.415, 14.032], [7.997, 1.729, 18.354], [2.825, -0.021, 22.503], [6.524, 4.561, 15.04], [8.079, 4.908, 20.687], [1.082, 7.63, 20.486], [6.326, 2.422, 22.453], [9.828, 3.793, 20.983], [6.304, 3.42, 18.807], [1.296, 9.2, 16.899], [4.805, 5.219, 14.129], [1.598, 6.266, 12.724], [3.33, 5.94, 15.469], [8.048, 3.16, 16.89], [6.225, 0.441, 15.861], [5.378, 10.018, 14.644], [6.221, 0.908, 19.073], [1.159, 2.204, 14.898], [3.738, 7.562, 15.18], [6.379, 1.74, 14.976], [8.05, 7.747, 18.315], [9.782, 4.797, 16.962], [7.967, 5.917, 17.455], [6.196, 10.291, 17.98], [1.246, 3.644, 13.451], [2.571, 3.5, 12.622], [2.899, 1.094, 15.047], [4.567, 3.388, 16.838]]}, "run_times": ["melt and quench of 2 cells with the learned potential PET-MAD, 64 runs (162 atoms): 2,107 to 5,176 s each on 4 vCPUs (AMD EPYC, Intel Xeon).", "r²SCAN relaxation, 128 runs (162 atoms): 114 to 849 s each on 16 vCPUs (AMD EPYC, Intel Xeon).", "HSE06 single point, 4 runs (162 atoms): 663 to 802 s each on 16 vCPUs (Intel Xeon)."]}